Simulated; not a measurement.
{"formula": "La4CuO7", "space_group": "C2/m", "property": "lattice thermal conductivity", "of": {"temperature_K": 600}, "method": {"name": "the phonons' Boltzmann equation with three-phonon, four-phonon and isotope scattering but none by spins, and wave-like tunnelling between branches, on forces from r²SCAN", "program": "The DFT code, phono3py 4.13 and FourPhonon 1.3, with our own scripts for the force constants", "known_error": "In our test of r²SCAN near 300 K on 7 crystals with such strongly damped phonons, it was typically a factor of 1.4 from the measured value, and mostly too low. None of those was a metal or a magnet, or held hydrogen."}, "notes": ["The crystal is taken as perfectly ordered, and any mixing of its elements on one kind of site, as in a solid solution, would usually lower the conductivity, and greatly if their masses differ widely.", "The conductivity is a mean over directions, for the perfect lattice as it is at 0 K, whether or not that survives to this temperature.", "The force constants were fitted to the forces in 58 randomly displaced supercells, with Born charges found by perturbation theory with PBEsol+U, on the crystal as relaxed in that, with a U of 7 eV on Cu.", "The strongest bonds set the cubic forces' share, which says little of a loosely held atom.", "The carriers' medians are weighted by the heat that each mode carries, and that of the free path needn't be the product of the other two. These medians follow whichever modes still carry the heat, so more scattering can raise them.", "Branches are counted from the lowest at each wavevector.", "The phonons' mesh has 650 wavevectors, and a listed mode's share of the heat is that of all its equivalent wavevectors together. The modes nearest Γ also stand for the longer waves that the mesh misses, so their shares, and those of the lowest frequencies, depend on the mesh. The four-phonon rates are sampled at random, so the lifetime and share of a mode that is scattered mostly that way can be far off.", "Tunnelling between branches is in the conductivity, and is left out of the shares of the heat and of the medians.", "The grains' walls are taken to scatter every phonon. The values by axis within one grain have the bulk crystal's tunnelling.", "An element's sites are numbered in the order in which the structure lists them.", "The heat capacity and the diffusivity too are the vibrations' alone.", "Wavevectors q are in the reciprocal axes of the conventional cell.", "The remaining notes are on the crystal's structure and ground state.", "r²SCAN can choose the wrong magnetic order, or give one to a crystal that really has none."], "caution": "Some of these results are doubtful; see the notes after them.", "values": {"conductivity_W_per_m_K": 2.1, "conductivity_by_axis_W_per_m_K": {"a": 2.4, "b": 2.4, "c": 2.0}, "principal_conductivities_W_per_m_K": [1.6, 2.4, 2.4], "isotopically_pure_conductivity_W_per_m_K": 2.1, "conductivity_in_100_nm_grains_W_per_m_K": 1.8, "conductivity_by_axis_within_one_100_nm_grain_W_per_m_K": {"a": 2.0, "b": 2.0, "c": 1.7}, "frequency_below_which_heat_is_carried_in_100_nm_grains_cm-1": {"50%": 64, "90%": 287}, "percent_of_heat_by_the_lowest_three_branches_in_100_nm_grains": 62, "lattice_thermal_diffusivity_mm2_per_s": 0.81, "isochoric_heat_capacity_MJ_per_m3_K": 2.62, "heat_carriers": {"median_free_path_nm": 11, "median_speed_km_per_s": 2.8, "median_lifetime_ps": 3.6, "percent_of_heat_capacity_that_carries_half_the_heat": 0.67}, "frequency_below_which_heat_is_carried_cm-1": {"50%": 54, "90%": 236}, "percent_of_heat_by_frequency_cm-1": {"0 to 50": 45, "50 to 100": 29, "100 to 150": 9, "150 to 200": 5, "200 to 250": 2, "250 to 300": 2, "300 to 350": 2, "350 to 400": 2, "over 400": 3}, "percent_of_heat_by_branch": {"1": 18, "2": 32, "3": 18, "4": 5, "5": 2, "6": 2, "7 to 36": 23}, "modes_that_carry_the_most_heat": [{"branch": 2, "at": "q = (0, 1/13, 0)", "equivalent_wavevectors": 2, "frequency_cm-1": 24, "speed_km_per_s": 3.7, "lifetime_ps": 44, "percent_of_heat": 4.5}, {"branch": 3, "at": "q = (1/5, 0, 0)", "equivalent_wavevectors": 2, "frequency_cm-1": 40, "speed_km_per_s": 5.7, "lifetime_ps": 13, "percent_of_heat": 3.6}, {"branch": 2, "at": "q = (1/5, 0, −1/5)", "equivalent_wavevectors": 2, "frequency_cm-1": 26, "speed_km_per_s": 3.6, "lifetime_ps": 25, "percent_of_heat": 3.0}, {"branch": 2, "at": "q = (1/5, 1/13, 0)", "equivalent_wavevectors": 4, "frequency_cm-1": 31, "speed_km_per_s": 3.3, "lifetime_ps": 16, "percent_of_heat": 2.4}, {"branch": 3, "at": "q = (0, 1/13, 0)", "equivalent_wavevectors": 2, "frequency_cm-1": 37, "speed_km_per_s": 5.7, "lifetime_ps": 9.5, "percent_of_heat": 2.3}, {"branch": 2, "at": "q = (1/5, 0, 0)", "equivalent_wavevectors": 2, "frequency_cm-1": 20, "speed_km_per_s": 3.1, "lifetime_ps": 27, "percent_of_heat": 2.2}, {"branch": 2, "at": "q = (2/5, 0, −1/5)", "equivalent_wavevectors": 2, "frequency_cm-1": 36, "speed_km_per_s": 3.4, "lifetime_ps": 24, "percent_of_heat": 2.0}, {"branch": 3, "at": "q = (1/5, 1/13, 0)", "equivalent_wavevectors": 4, "frequency_cm-1": 51, "speed_km_per_s": 5.3, "lifetime_ps": 5.0, "percent_of_heat": 2.0}], "heat_capacity_weighted_anharmonic_linewidth_percent_of_frequency": 7.3, "cubic_forces_at_classical_thermal_displacements_percent_of_harmonic": 21, "four_phonon_percent_of_heat_carrying_phonons_scattering": 18, "tunnelling_percent_of_conductivity": 27}, "structure": {"cell": {"a": 13.37, "b": 4.047, "c": 9.219, "beta": 133.11}, "sites": [["La", "4i", 0.2551, 0, 0.8482], ["La", "4i", 0.4177, 0, 0.6185], ["Cu", "2a", 0, 0, 0], ["O", "2b", 0, 0.5, 0], ["O", "4i", 0.0823, 0, 0.894], ["O", "4i", 0.2046, 0, 0.5559], ["O", "4i", 0.3669, 0, 0.2987]], "relaxed_in": "r²SCAN", "starting_structure": "a calculated one, made by putting other elements into a structure from the Materials Project or the Crystallography Open Database and relaxing it with the learned potential PET-OMat"}, "ground_state": {"method": "r²SCAN", "program": "dft", "energy_above_hull_meV_per_atom": 0, "magnetic_order": "antiferromagnetic"}, "notes_on_the_results": {"notes": ["The direction of the lowest principal value lies along the normal to a and b.", "The forces are those of the antiferromagnetic state that was calculated, at 0 K. Its spins then have less symmetry than the crystal, so the fit averages the force constants over their domains, and misses the harmonic forces by 0.4%. Heat that the spins carry is left out, and so is their scattering of phonons. That scattering would lower the lattice's part, above all where the spins are disordered. In our test at 300 K, MnF₂, MnO and MnTe, and NiO and Fe₂O₃ with a U, came out at 0.7 to 1.4 times their measured conductivities, but Cr₂O₃ at 3.4 times.", "The conductivity would be 19% higher without four-phonon scattering, and unchanged in the relaxation-time approximation.", "Our own correction for the longest sound waves, which phono3py's mesh samples poorly, gives 11% of the conductivity.", "Tunnelling isn't calculated again for the mean values without four-phonon scattering, with one isotope of each element and in grains, but is held at 0.58 W/(m K).", "By the fitted force constants, the lowest optical mode at Γ is 82 cm⁻¹, with 96% of its kinetic energy on La (48% on La1 and 48% on La2); and the lowest mode of the waves that double the cell, at q = (0, 0, 1/2), is 58 cm⁻¹, moving the atoms mostly along b, with 92% of its kinetic energy on La (74% on La2 and 17% on La1).", "At 600 K its phonons are strongly damped. Heat then also shifts their frequencies, which is left out, and can change the value by a third or more.", "A separate calculation of its harmonic spectrum, by frozen waves, found no imaginary mode at its own wavevectors.", "The remaining notes are on the crystal's structure and ground state.", "Without a U, the gap in r²SCAN of a compound with moments on an open d shell can be several times too narrow."]}, "run_times": {"this_property": ["Drawing of randomly displaced supercells: 2 s on 4 vCPUs (AMD EPYC).", "r²SCAN single point, 62 runs (spin-polarised): from 23 s (72 atoms, 4 k-points) to 4.3 min (120 atoms, 16 k-points) on 16 vCPUs (AMD EPYC), summing to 80 min.", "PBEsol+U single point, 3 runs (24 atoms, spin-polarised): from 10 s (36 k-points) to 29 s (112 k-points) on 16 vCPUs, summing to 52 s.", "PBEsol+U single point, 2 runs (24 atoms, 18 k-points, spin-polarised, light settings): 16 s each on 4 vCPUs (AMD EPYC).", "PBEsol+U search for the lowest filling of the orbitals, 2 runs (24 atoms, spin-polarised, light settings): 13 s (12 k-points) and 17 s (8 k-points) on 4 vCPUs (AMD EPYC).", "PBEsol+U relaxation (24 atoms, 36 k-points, spin-polarised, 6 steps): 27 s on 16 vCPUs (AMD EPYC).", "PBEsol+U single point with band energies, 3 runs (24 atoms, 112 k-points, spin-polarised): from 30 s (bands at 15 k-points) to 48 s (bands at 77 k-points) on 16 vCPUs (AMD EPYC), summing to 2.0 min.", "PBEsol+U DFPT permittivity and Born charges with their ground state (24 atoms, 75 k-points, 384-point k-mesh for the field's response in a reduced basis, spin-polarised): 16 min on 32 vCPUs (Intel Xeon).", "phono3py and FourPhonon, phonon Boltzmann transport with three-phonon scattering and randomly sampled four-phonon processes, after a fit of force constants to given forces (12 atoms, 650 three-phonon q-points): 4.8 min on 16 vCPUs (AMD EPYC).", "Together these used 32 vCPU-hours."]}}